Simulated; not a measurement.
{"material": "amorphous Si₇₆Sr₁₄Al₅B₅ oxide", "nominal_atomic_percent": {"Al": 1.78, "B": 1.78, "O": 64.41, "Si": 27.05, "Sr": 4.98}, "how_its_cells_were_made": "The learned potential PET-MAD-S 1.6 cooled 6 melts of about 101 atoms (starting temperature 4300 to 4500 K) at 120 K/ps, with its pressure corrected to DFT's, to 45% of their starting temperature, and then to 300 K in a few ps. VASP, in r²SCAN+rVV10 without spin, then relaxed each glass's atoms and volume at 0 K. Springs kept the hot anions from pairing. So fast a quench leaves more disorder than a real glass has, and the composition may really crystallise or unmix.", "caution": "Some of these results are doubtful; see the notes after them.", "cell": "Number 3 of 5. One cell's values scatter about the glass's.", "atoms_in_the_cell": {"Al": 1, "B": 1, "O": 64, "Si": 28, "Sr": 5}, "structure": {"method": "A learned potential's quench, last relaxed in r²SCAN+rVV10 by our DFT code.", "cubic_cell_side_angstrom": 11.563, "positions_angstrom": {"Al": [[0.56, 1.75, 5.86]], "B": [[10.76, 7.3, 6.62]], "O": [[8.45, 8.28, 7.55], [5.29, 3.06, 9.91], [11.06, 6.7, 10.77], [2.07, 6.39, 9.13], [8.31, 7.98, 10.14], [0.52, 2.52, 1.58], [2.12, 10.6, 10.13], [4.3, 5.63, 5.59], [3.26, 3.09, 8.07], [2.79, 3.77, 10.53], [6.35, 6.84, 0.14], [5.51, 9.73, 11.21], [10.09, 1.57, 0.17], [10.87, 6.09, 6.86], [8.81, 6.23, 0.43], [6.98, 11.13, 1.68], [1.65, 9.96, 5.24], [1.6, 4.91, 0.98], [6.37, 9.47, 3.89], [10.63, 4.49, 0.63], [9.52, 1.08, 9.22], [8.51, 9.8, 5.35], [1.76, 7.93, 11.33], [9.4, 4.73, 9.85], [3.12, 0.28, 0.69], [6.63, 4.24, 5.98], [3.59, 6.17, 11.35], [7.29, 6.06, 8.56], [1.74, 9.33, 7.8], [0.13, 4.59, 3.1], [2.54, 3.62, 3.39], [4.19, 1.81, 2.54], [10.63, 8.55, 6.33], [4.94, 10.63, 8.88], [4.61, 10.85, 2.56], [7.98, 8.78, 1.0], [2.24, 0.04, 3.22], [3.69, 7.22, 3.44], [6.74, 0.21, 4.28], [11.11, 8.87, 0.79], [3.91, 10.03, 6.49], [0.16, 0.55, 4.68], [9.52, 10.6, 1.96], [8.44, 11.14, 11.13], [6.16, 8.45, 8.77], [1.06, 1.4, 10.86], [11.56, 9.07, 9.74], [4.1, 4.08, 1.28], [9.62, 10.77, 7.46], [10.8, 1.68, 7.03], [3.82, 8.29, 9.81], [0.2, 9.89, 3.17], [2.78, 7.69, 6.02], [6.39, 10.54, 6.61], [3.47, 1.28, 9.93], [2.18, 1.36, 6.42], [0.28, 11.42, 1.12], [4.68, 0.95, 7.17], [7.65, 2.08, 10.86], [5.2, 4.06, 3.64], [1.84, 5.73, 4.81], [4.16, 3.05, 5.69], [0.76, 3.46, 5.42], [0.27, 11.41, 8.55]], "Si": [[7.02, 10.37, 5.14], [8.26, 10.37, 0.99], [3.26, 6.64, 4.82], [5.22, 4.27, 5.3], [7.53, 7.61, 8.76], [0.18, 8.12, 11.06], [1.03, 10.09, 9.03], [2.38, 0.48, 10.8], [4.95, 10.93, 7.29], [3.01, 4.72, 0.25], [8.91, 1.14, 10.72], [11.06, 10.16, 1.76], [9.24, 9.41, 6.74], [2.51, 9.24, 6.38], [3.45, 0.4, 2.28], [0.3, 4.14, 1.55], [9.99, 5.51, 11.09], [1.31, 4.33, 4.18], [1.04, 10.92, 4.11], [0.05, 1.36, 0.57], [5.14, 9.22, 9.76], [3.77, 2.87, 9.61], [3.56, 2.06, 6.79], [6.15, 10.87, 3.03], [10.44, 0.49, 8.04], [7.81, 7.47, 0.05], [4.01, 3.42, 2.77], [2.78, 7.16, 10.28]], "Sr": [[4.69, 7.99, 1.42], [8.57, 4.52, 7.39], [6.97, 4.55, 10.68], [1.81, 5.12, 7.31], [5.76, 0.64, 10.92]]}}, "density": {"method": "The volume that VASP's r²SCAN+rVV10 gave after the learned potential's quench.", "known_error": "It was 4% from the measured density (root mean square) in 45 oxide glasses and dense films.", "g_per_cm3": 2.46}, "thermal_conductivity": {"method": "Calculated by the harmonic theory of Allen and Feldman, in r²SCAN+rVV10 without spin, by our plane-wave PAW DFT code. That relaxed the cell's atoms again at its volume, to 0.003 eV/Å, and found its force constants by perturbation theory, at 500 eV and Γ. They were interpolated to 4×4×4 wavevectors, with the long-ranged forces of the Born charges. A mode's diffusivity sums its couplings to the others by the heat flux, and we gave that sum's delta function a Gaussian's standard deviation of 1.4 meV, which is four spacings of the lower half of the modes. The modes have Bose–Einstein statistics, and the structure is frozen at every temperature. Anharmonicity, the long free paths of sound waves, any electrons' heat and a film's interfaces are left out.", "known_error": "It usually reads low, and it failed its check on films. For about 55 bulk oxide glasses at room temperature, it gave a median 0.8 of the measured value, and 0.65 to 1.1 for eight in ten. About a quarter of those were measured as diffusivities, which we multiplied by our own heat capacities. For 19 oxide and nitride films the median was 0.8 too, but that range was 0.5 to 1.6, and it predicted the changes between one laboratory's films no better than assuming none. In–Zn and In–Ga–Zn oxides read 0.45 to 0.75, and no oxide of Hf or Zr could be checked. Other temperatures are nearly unchecked, and the cold values can be much lower still, as Si₃N₄'s was at 100 K.", "at_300_k_w_per_m_k": 0.786, "along_x_y_and_z_at_300_k_w_per_m_k": [0.662, 0.781, 0.915], "by_temperature_w_per_m_k": {"100 K": 0.411, "150 K": 0.558, "200 K": 0.659, "250 K": 0.731, "300 K": 0.786, "400 K": 0.861, "500 K": 0.908, "600 K": 0.939}}, "dielectric_response": {"method": "Perturbation theory in r²SCAN+rVV10 by our DFT code, on a shifted 2×2×2 mesh, with the ions' part from the harmonic modes at Γ. One soft mode can dominate that part in a cell.", "known_error": "These weren't themselves checked against measurements. In 356 oxide cells both constants were a median 2% above those of a method in VASP, whose static constant erred by about 25% against measured oxides. That one was 1.6 to 1.8 times too high for five of nine films with much La or Zr, and only 0.4 to 0.6 of the four highest measured constants, those of Nb₂O₅, SrTa₂O₆, LaLuO₃ and a bismuth borate.", "electronic_dielectric_constant": 2.21, "static_dielectric_constant": 5.28, "mean_born_charges_e": {"Al": 2.64, "B": 1.61, "O": -1.63, "Si": 3.15, "Sr": 2.41}}, "notes_on_the_results": {"caution": ["In this cell, as last relaxed in r²SCAN+rVV10 by our DFT code, boron has only two neighbours within 2 Å at 1 of 1 site. The learned potential's fast quench often leaves such atoms, which a real glass needn't have. In r²SCAN+rVV10, cells with them typically have a harmonic mode at 1,800 to 2,100 cm⁻¹, which cells without them lack."], "remarks": ["One melt gave no relaxation. The relaxation stalled."]}, "run_times": ["r²SCAN+rVV10 relaxation, perturbation theory with a field and Allen–Feldman sums in our DFT code (99 atoms): 494 s on 16 vCPUs (AMD EPYC)."]}